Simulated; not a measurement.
{"formula": "TiS3", "space_group": "P2_1/m", "property": "doping limits", "method": {"name": "r²SCAN+rVV10 supercells of the charged native defects, at one k-point, corrected for their size, and set against HSE06's band edges", "program": "VASP 6.6.1, with our DFT code for the band edges and the permittivity, and pydefect 0.10.1 for the correction", "known_error": "Where two crystals' limits differed by 0.75 eV or more, the one with the lower value had reached the higher measured carrier density in 26 of 26 p-type pairs, mostly against three oxides, and 36 of 47 n-type ones, and in wide gaps the limits can be too hopeful by 0.7 eV or more."}, "notes": ["A limit is the Fermi level at which the first of these native defects costs nothing, and says nothing of whether a dopant dissolves or is shallow."], "caution": "The crystal's structure or ground state is in some doubt; see the notes after the results.", "structure": {"cell": {"a": 4.996, "b": 3.403, "c": 8.818, "beta": 97.44}, "sites": [["Ti", "2e", 0.2155, 0.25, 0.3476], ["S", "2e", 0.0293, 0.25, 0.822], ["S", "2e", 0.6227, 0.25, 0.8254], ["S", "2e", 0.7381, 0.25, 0.4498]], "relaxed_in": "r²SCAN+rVV10", "starting_structure": "a measured one from the Crystallography Open Database"}, "values": {"host_band_gap_eV": 1.09, "p_type_limit_above_valence_band_eV": -0.62, "n_type_limit_below_conduction_band_eV": -0.96, "growth_for_these_limits": "the best for each doping"}, "ground_state": {"method": "r²SCAN+rVV10", "program": "our DFT code", "energy_above_hull_meV_per_atom": 0, "magnetic_order": "none"}, "notes_on_the_results": {"notes": ["The limits are from vacancies of Ti and S; the vacancy of a whole S₂ group; interstitial Ti and S; the antisites Ti on S and S on Ti. Net charges are in brackets, with any spin. The elements' usual charges are no guide here, so each is taken with its electrons paired at growing charges of both signs, up to one that is too great for it, and beyond 4 only as far as its ions' full charges lead. Unpaired electrons are tried where one of those states has a level for them. A listed state needn't be the defect's stable one anywhere in the gap, and at a high charge may include carriers that the host traps beside it. A defect that rebuilds its bonds in a way that wasn't calculated may cost less, which would make a limit too hopeful. No group was calculated as an interstitial. The supercell has 48 atoms, and its images lie 9.6 Å apart. There, at one mean-value k-point, away from Γ, VASP relaxed 118 defect structures with PBEsol, and then, with r²SCAN+rVV10, each defect's best at each charge that it held. A relaxation stops, often at its first step in the second functional, once it is predicted to gain under 4 meV more in the first or 8 meV in the second, and that gain is counted. One that runs out of steps may have up to 50 meV left. The size correction (after Kumagai and Oba) uses a static permittivity of 7 to 21 by axis, from our DFT code's perturbation theory with r²SCAN. That functional gives this crystal a direct gap of only 0.52 eV, so the permittivity is a rough one, from a coarse k-mesh that avoids the points of high symmetry.", "Aligned by the mean electrostatic potential, HSE06's valence-band top lies 0.25 eV below r²SCAN+rVV10's, and its conduction-band bottom 0.35 eV above r²SCAN+rVV10's, whose gap is 0.48 eV with the supercell's settings. The chemical potentials are bounded by the crystal's competing phases, calculated in our DFT code with r²SCAN+rVV10 at 0 K. Any lower form of its own formula is ignored.", "p-type limit: −0.62 eV, counted from the valence-band top into the gap, and so inside the band. Only with the Fermi level there would Ti on S (4+) cost nothing. This is in the growth that favours p-type doping most, with chemical potentials, counted from the elements at 0 K, of −4.64 eV for Ti and 0.00 eV for S, in equilibrium with elemental S.", "In that growth, with the Fermi level at the valence-band top, the formation energies, in the order in which the donors would pin it, are 2.50 eV for Ti on S (4+), 2.14 eV for Ti on S (3+, spin 1/2), 1.55 eV for S on Ti (2+), 2.33 eV for interstitial Ti (3+, spin 1/2), 1.57 eV for the S₂ vacancy (2+), 1.67 eV for the S vacancy (2+), 1.90 eV for interstitial S (2+), 4.01 eV for interstitial Ti (4+), 5.35 eV for Ti on S (5+, spin 1/2), 2.17 eV for interstitial Ti (2+), 6.66 eV for Ti on S (6+), 2.35 eV for Ti on S (2+), 1.65 eV for S on Ti (+, spin 1/2), 3.90 eV for the Ti vacancy (2+), 2.03 eV for the S vacancy (+, spin 1/2), 3.09 eV for interstitial Ti (+, spin 1/2) and 3.47 eV for the Ti vacancy (+, spin 1/2). Where a defect costs more at a greater charge, by these energies it never takes that charge with the Fermi level in the gap. Ti on S (4+) has 4 S at 2.22 to 2.31 Å, where S had 1 S at 2.04 Å and 2 Ti at 2.48 Å, and lies 1.6 Å off the site, and one S atom has moved 1.3 Å towards the defect's site.", "n-type limit: −0.96 eV, counted from the conduction-band bottom into the gap, and so inside the band. Only with the Fermi level there would the Ti vacancy (2−) cost nothing. This is in the growth that favours n-type doping most, with chemical potentials, counted from the elements at 0 K, of −4.35 eV for Ti and −0.10 eV for S, in equilibrium with solid TiS₂ from the Materials Project.", "In that growth, with the Fermi level at the conduction-band bottom, the formation energies, in the order in which the acceptors would pin it, are 1.92 eV for the Ti vacancy (2−), 5.43 eV for interstitial Ti (4−), 4.60 eV for interstitial Ti (3−, spin 1/2), 3.47 eV for Ti on S (2−), 3.60 eV for interstitial Ti (2−), 3.64 eV for interstitial S (2−), 2.29 eV for the Ti vacancy (−, spin 1/2), 2.78 eV for Ti on S (−, spin 1/2) and 3.47 eV for interstitial Ti (−, spin 1/2). Where a defect costs more at a greater charge, by these energies it never takes that charge with the Fermi level in the gap. Around the Ti vacancy (2−), its 8 nearest S (at first 2.46 to 2.66 Å away) move by up to 0.3 Å outwards.", "The Ti vacancy (4+), the Ti vacancy (3+), the S vacancy (4+), the S vacancy (3+), the S₂ vacancy (4+), the S₂ vacancy (3+), interstitial S (4+), interstitial S (3+), S on Ti (4+) and S on Ti (3+) are left out, since each doesn't hold that charge here, and takes electrons from the valence band or from distant atoms. The S₂ vacancy (+), the Ti vacancy (4−), the Ti vacancy (3−), the S vacancy (2−), the S vacancy (−), the S₂ vacancy (2−), the S₂ vacancy (−), interstitial S (4−), interstitial S (−), interstitial S (3−), Ti on S (4−), Ti on S (3−), S on Ti (2−) and S on Ti (−) are left out, since each doesn't hold that charge here, and gives electrons to the conduction band or to distant atoms. Whether a defect holds a charge was tested only in PBEsol or r²SCAN, so a state that is left out might be held with the Fermi level between r²SCAN's band edge and HSE06's. Both limits lie beyond r²SCAN's own band edges, so such a state could pin the Fermi level sooner. A hole or an electron in a wide orbital that is made of a band's own states is taken to move with that band's edge from r²SCAN to HSE06. The formation energies above include that change, which is 1.02 eV for the Ti vacancy (2+), 0.76 eV for the Ti vacancy (+, spin 1/2), 0.35 eV for interstitial Ti (+, spin 1/2), 1.39 eV for interstitial Ti (4−), 1.05 eV for interstitial Ti (3−, spin 1/2) and 0.70 eV for Ti on S (2−). Far inside a band, a charge state that wasn't calculated can form first. So may one that the defect doesn't hold at the band's edge. Such a limit can therefore be too hopeful, by up to about 1 eV.", "The remaining notes are on the crystal's structure and ground state.", "Learned potentials relaxed some other structures of this formula and put them higher, and DFT didn't calculate them, so one may still be lower.", "In r²SCAN+rVV10, a gap as narrow as this crystal's is often half the real one, or less."]}, "run_times": {"this_property": ["Our DFT code, r²SCAN single point, 2 runs (8 atoms): 4 s (72 k-points) and 7 s (288 k-points) on 4 vCPUs.", "Our DFT code, r²SCAN single point with band energies, 4 runs (8 atoms, 150 k-points): from 5 s (bands at 4 k-points) to 11 s (bands at 244 k-points) on 4 vCPUs, summing to 31 s.", "Our DFT code, HSE06 single point with band energies (8 atoms, 120 k-points, bands at 2 k-points): 48 s on 16 vCPUs (AMD EPYC).", "Our DFT code, r²SCAN DFPT permittivity and Born charges with their ground state (8 atoms, 70 k-points): 3.3 min on 4 vCPUs (Intel Xeon 6975P-C).", "Our DFT code, r²SCAN DFPT Γ-point phonons with their ground state (8 atoms, 70 k-points): 9.9 min on 4 vCPUs (Intel Xeon 6975P-C).", "pydefect, finite-size charge corrections, 146 runs: 2 to 4 s each on 4 vCPUs (Intel Xeon), summing to 5.0 min.", "Its runs, timed or not, include those on the perfect crystal, and any on an element, but not those behind its hull of competing phases."]}}